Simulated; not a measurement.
{"formula": "HfTi4Fe5", "space_group": "P4/mmm", "property": "orbital make-up of the electronic states", "method": {"name": "r²SCAN, with Löwdin's projections of the states", "program": "our DFT code", "known_error": "In our tests on 61 crystals, our DFT code and VASP agreed within 0.05 eV on a centre and 1 point on a share nine times in ten, but another choice of orbitals often changes a share by 10 to 60% of itself, and typically moves a centre by 0.1 eV, or by 0.3 for an early metal's d and 0.7 for a metal's p."}, "notes": ["Our DFT code projects the states on free atoms' orbitals, made orthogonal by Löwdin's method, and our own script averages over energy, so counts and shares are approximate.", "A shell's centre is the mean energy of the middle 80% of its filled states, over all its element's atoms, and its marks are the means around their 10% and 90% points. Its count includes its share of the bonds, so a formally empty shell has one too.", "Energies are from the Fermi level, and states are counted down to −12 eV, or −17 for Hf 5d and Ti 3d. A shell may have gaps between its marks, so its centre is a mean and needn't be a level. Weight in a distant band can pull a mark far out, and the centre too.", "Densities of states are of both spins, and are converged to about 5%, except beside narrow peaks and in dips. Those at the Fermi level are averaged over about 0.1 eV, so beside a steep edge they take in its tail.", "The rest of the states lies in shells that aren't named, such as most elements' outer s, or in no orbital, as between the atoms. Most metals' empty p shells aren't projected on, so their neighbours' counts and shares take in part of that weight.", "These states are calculated without spin–orbit coupling, which would split Hf 5d.", "The remaining notes are on the crystal's structure and ground state.", "r²SCAN puts the magnetic metals Cr, Fe and Co too low in energy beside many of their compounds, so one that has been made can seem unstable, most of all where that element is among its competing phases."], "values": {"filled_shells": {"Hf 5d": {"electrons_per_atom": 3.2, "centre_eV": -2.9, "lower_mark_eV": -4.6, "upper_mark_eV": -1.3}, "Ti 3d": {"electrons_per_atom": 2.9, "centre_eV": -2.43, "lower_mark_eV": -3.9, "upper_mark_eV": -1.2}, "Fe 3d": {"electrons_per_atom": 7.0, "centre_eV": -2.05, "lower_mark_eV": -3.4, "upper_mark_eV": -1.1}}, "states_at_the_fermi_level_per_eV_per_atom": 0.18, "mean_states_per_eV_per_atom_in_ranges_from_the_fermi_level": {"−1.5 to 0 eV": 0.9, "−0.3 to 0 eV": 0.18, "0 to 0.3 eV": 0.2, "0 to 1.5 eV": 1.35}, "shares_at_the_fermi_level_percent": {"Ti 3d": 36, "Fe 3d": 33, "Hf 5d": 9, "the rest": 22}, "states_at_the_fermi_level_per_eV_per_atom_of_its_element": {"Hf 5d": 0.16, "Ti 3d": 0.16, "Fe 3d": 0.12}}, "structure": {"cell": {"a": 2.977, "c": 14.894}, "sites": [["Hf", "1a", 0, 0, 0], ["Ti", "2g", 0, 0, 0.2057], ["Ti", "2g", 0, 0, 0.402], ["Fe", "1d", 0.5, 0.5, 0.5], ["Fe", "2h", 0.5, 0.5, 0.1092], ["Fe", "2h", 0.5, 0.5, 0.3042]], "relaxed_in": "r²SCAN", "starting_structure": "a calculated one from the Alexandria database"}, "ground_state": {"method": "r²SCAN", "program": "our DFT code", "energy_above_hull_meV_per_atom": 37, "magnetic_order": "none"}, "notes_on_the_results": {"notes": ["Within 1.5 eV of the Fermi level the density of states, per eV and atom and averaged over about 0.1 eV, is highest (2.93) at −1.45 eV. It stays above half of that from −2.48 to −1.18 eV, which reaches beyond those 1.5 eV. Within 1.5 eV of the Fermi level it is lowest (0.18) at +0.05 eV."]}, "run_times": {"this_property": ["Our DFT code, r²SCAN single point with density of states (10 atoms, 432 k-points, 2,420-point k-mesh for the density of states): 22 s on 16 vCPUs (AMD EPYC)."]}}